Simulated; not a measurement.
{"formula": "BaMgHF3", "space_group": "Cmcm", "property": "electric field gradients and quadrupole couplings", "method": {"name": "r²SCAN", "program": "dft", "known_error": "In our tests on 74 crystals, 83 quadrupole couplings of various elements lay typically 10% from the measured ones, and within 25% four times in five, though small ones can be far off."}, "notes": ["The gradients are for atoms at rest. Vzz is the tensor's principal value of largest size. A coupling is the size of eQVzz/h, for the isotope's tabulated quadrupole moment Q (Stone, IAEA, INDC(NDS)-0833, 2021). A site's number counts its element's sites in the structure's order.", "Our tests had no ²H.", "The remaining notes are on the crystal's structure and ground state.", "The gap of a halide in r²SCAN is typically 25 to 35% too narrow, by our tests."], "structure": {"cell": {"a": 4.179, "b": 14.165, "c": 5.725}, "sites": [["Ba", "4c", 0, 0.355, 0.25], ["Mg", "4c", 0, 0.0875, 0.25], ["H", "4a", 0, 0, 0], ["F", "4c", 0, 0.5819, 0.25], ["F", "8f", 0, 0.1854, 0.0129]], "relaxed_in": "r²SCAN", "starting_structure": "a calculated one, made by putting other elements into a structure from the Materials Project or the Crystallography Open Database and relaxing it with the learned potential PET-OMat"}, "values": {"sites": {"Ba": {"Vzz_1e21_V_per_m2": 8.62, "asymmetry": 0.46, "isotope": "137Ba", "quadrupole_coupling_size_MHz": 49.2, "highest_NQR_line_MHz": 25.4}, "Mg": {"Vzz_1e21_V_per_m2": 1.58, "asymmetry": 0.15, "Vzz_axis": "along a (towards a neighbouring F)", "isotope": "25Mg", "quadrupole_coupling_size_MHz": 7.59, "highest_NQR_line_MHz": 2.27}, "H": {"Vzz_1e21_V_per_m2": 0.79, "asymmetry": 0.02, "isotope": "2H", "quadrupole_coupling_size_MHz": 0.054, "highest_NQR_line_MHz": 0.041}, "F1": {"Vzz_1e21_V_per_m2": 3.79, "asymmetry": 0.35}, "F2": {"Vzz_1e21_V_per_m2": 1.38, "asymmetry": 0.7}}}, "ground_state": {"method": "r²SCAN", "program": "dft", "energy_above_hull_meV_per_atom": 23, "magnetic_order": "none"}, "run_times": {"this_property": ["r²SCAN single point with electric field gradients (12 atoms, 216 k-points): 23 s on 4 vCPUs (Intel Xeon)."]}}